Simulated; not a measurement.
{"formula": "Sc2Mg3Zn2", "space_group": "Cmmm", "property": "altermagnetism and spin splitting", "method": {"name": "r²SCAN", "program": "dft", "known_error": "Its classing of a given order agreed with a second analysis for all 137 antiferromagnets in our tests, so it is as sure as the calculated order and structure."}, "caution": "The crystal's structure or ground state is in some doubt; see the notes after the results.", "structure": {"cell": {"a": 4.279, "b": 20.43, "c": 3.298}, "sites": [["Sc", "4i", 0, 0.1691, 0], ["Mg", "2a", 0, 0, 0], ["Mg", "4j", 0, 0.4197, 0.5], ["Zn", "4j", 0, 0.2842, 0.5]], "relaxed_in": "r²SCAN", "starting_structure": "a calculated one from the Alexandria database"}, "values": {"is_altermagnet": false, "largest_spin_moment_within_a_sphere_μB": 0.26}, "ground_state": {"method": "r²SCAN", "program": "dft", "energy_above_hull_meV_per_atom": 39, "magnetic_order": "antiferromagnetic", "kind_of_order_is_decided_in_this_method": false}, "notes_on_the_results": {"notes": ["In the calculated order, spins are parallel out to 6.60 Å, and opposed in all of the Sc–Sc pairs at 6.91 Å and in none at 7.22 Å. The real crystal's pattern can be another.", "It isn't an altermagnet, since a translation takes one spin's atoms to the other's, which makes the two spins' bands the same at every k-point. None of the orders that were searched is one.", "The remaining notes are on the crystal's structure and ground state.", "The magnetic order is undecided, since the lowest states are too close to rank with confidence. DFT often gives a metal weak moments that the real one lacks, so this one's may not be real."]}}